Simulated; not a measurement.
{"stack_from_the_bottom_up": "NiSi(010) | 7 atomic planes of N-terminated TiN(111) | W(110)", "subject": "The electrical resistance and the adhesion of a thin crystalline layer between two conductors, as at the floor of a via in a chip's wiring.", "series": ["NiSi(010) | 7 atomic planes of N-terminated TiN(111) | another conductor (what changes is that conductor, and with it the match of the lattices)", "W(110) | 7 atomic planes of N-terminated TiN(111) | another conductor (what changes is that conductor, and with it the match of the lattices)", "Liners between NiSi(010) and W(110) (what changes is the liner, which is one sheet, a film of about 1 nm, or a few such films)"], "method": {"structure": "Plane-wave PAW r²SCAN in our DFT code, at 0 K, with a smooth cutoff centred on 510 eV and no spin–orbit coupling. The slab has 296 atoms and 114 Å², with vacuum beyond it and a dipole correction. Its crystals share one plane lattice, at which each bulk was relaxed along the normal. Each lead's outer planes keep that bulk's spacing, and the upper ones move as one block. The rest was relaxed with 8 k-points in the plane and 0.2 eV of Gaussian smearing, without spin.", "search": "The learned potentials PET-MAD-XS and PET-MAD proposed forms, in 1,080 relaxations and short anneals. Those varied each crystal's translation and twin, and the number of each lead's atoms at its face (by whole formula units), which come from or go to its bulk. The first, independent searches ended 0.00 and 0.05 J/m² over PET-MAD's lowest, and others went on from their forms, so a lower one may well exist. r²SCAN relaxed 8 forms, and the lowest that kept both leads' crystals whole is given, whose start PET-MAD had put 0.06 J/m² over its own. The faces, their terminations and orientation, and the repeat were chosen, and not searched. The interfaces were kept sharp, so mixing and reaction weren't tried.", "resistance": "Landauer transmission at zero bias between two semi-infinite perfect crystals, from plane-wave PAW DFT in our DFT code, in r²SCAN, PBEsol and LAK (the meta-GGA of Lebeda, Aschebrock and Kümmel), all on one structure. The junction's potential comes from a slab of 472 atoms, with about 15 Å or more of each crystal, k-points that span 38 Å or more, a Gaussian smearing of 0.1 eV and no search for lower electronic states. Each crystal's potential comes from a bulk run of its own. The plane waves fade out smoothly around 510 eV in r²SCAN, 480 eV in PBEsol and 570 eV in LAK. The conductance per area, G, is averaged over the electrons' energies at 300 K, with the atoms at rest, and is summed over 50 inequivalent k-points in r²SCAN, on a fixed mesh of 12×8. With G₁ and G₂ the perfect crystals' ballistic conductances, the specific resistance is 1/G − (1/G₁ + 1/G₂)/2, a formula that takes the arriving electrons' directions to be randomised. 1 fΩ m² is 10⁻¹⁵ Ω m².", "adhesion": "The work of adhesion parts two materials. A bare lead is left with a perfect, pure face, for which any atoms come from or go to its bulk, and a film stays on its other side. Each half keeps the stack's plane lattice, and was shaken and relaxed by r²SCAN, with no search for reconstructions. The energies are single points with 16 k-points and 0.15 eV of smearing, extrapolated to none, each with a search for lower electronic states, which tries other magnetic orders in r²SCAN only. PBEsol and RPBE use r²SCAN's structures, scaled evenly to their own mean volume of the two leads."}, "checks_and_errors": {"resistance": "This method missed its lab check. On sharp joins of 27 pairs of elemental metals, the main method differed from the resistances measured in cold, mostly sputtered multilayers by a factor of 1.8 on average, with 16 too high, and several off by over threefold. A magnet counted by a quarter of the sum of its two spins' resistances. Without the 4 pairs that mix most in those samples the mean factor was 1.6. Where two pairs' measurements differ by over 75%, it ordered them rightly 83% of the time. Through a layer of h-BN it was many orders of magnitude under the one measurement, whose transferred sheet may not have been in clean contact. We found no usable measurement for a conducting liner, a residue or a compound's join. As a second code, SIESTA with TBtrans repeated 88 of our smaller junctions in PBEsol, on the same structures and by the same formula. Of those, 53 had a liner or residue, and 81 were drawn at random. It gave no result on 2 more. It hadn't finished 2 more. Our DFT code's whole resistance differed from SIESTA's by a median 1.9%, and by at most 17%.", "adhesion": "Works of adhesion missed our lab check, on 12 similar pairs, nearly all with Cu. Clean cells at 0 K differed from the measurements, most of which were made hot, by 99% of their size on average (10 too high).", "our_tests_of_these_stacks": "In 12 stacks, longer leads with refined k-points moved the resistance by under 4%, but by 9% through graphene. In eight, denser k-points moved the work by under 1%. Relaxing 4 Å more of each lead moved the work by up to 3%, and the resistance by up to 4% in six joins and by 5, 9 and 21% through three crystalline films. In 11 such stacks drawn at random, a search of twice the effort from another seed found a form over 0.01 J/m² lower once, by 0.08 J/m². The match matters more: Mo(001) | TiN(001) | Mo(001) had about three times the resistance and twice the adhesion with Mo[100] along TiN[110], atom for atom, as with their cube axes aligned, at 8:9 cells. ", "limits": "The film has no vacancies or grain boundaries, and its atoms are at rest, so it lacks a real film's own resistivity, and its resistance needn't rise with its thickness. A real liner is often amorphous, off its formula or oxidised. A small repeat has no widely spaced misfit dislocations, and fixes the crystals' orientation and strain."}, "layers_in_r²SCAN": {"lower NiSi": {"crystal": "MnP type", "axes_of_its_indices_A": [5.1, 3.3, 5.6], "surface_cells": 4, "principal_strains_in_the_plane_percent": [2.9, -2.5], "strain_along_the_normal_percent": 0.1}, "TiN": {"crystal": "rock salt", "surface_cells": 15, "principal_strains_in_the_plane_percent": [2.4, -4.1], "height_from_its_lowest_atom_to_its_highest_A": 7.52, "mean_and_largest_distance_of_an_atom_from_its_crystal's_site_A": [0.08, 0.25], "least_angle_between_its_closest_rows_of_metal_or_Si_atoms_and_those_of_the_crystal_below_deg": 0}, "upper W": {"crystal": "bcc", "surface_cells": 16, "principal_strains_in_the_plane_percent": [2.6, -2.0], "strain_along_the_normal_percent": -0.2, "least_angle_between_its_closest_rows_of_metal_or_Si_atoms_and_those_of_the_crystal_below_deg": 0}, "atoms_added_to_the_lower_and_the_upper_lead's_perfect_face": [0, -1]}, "resistance": {"by_method": {"r²SCAN": {"specific_resistance_fOhm_m2": 7.32, "conductance_per_fOhm_m2": 0.1135, "perfect_crystal's_ballistic_conductance_per_fOhm_m2": {"lower NiSi": 0.571, "upper W": 0.805}, "percent_of_channels_reflected": {"lower NiSi": 80.1, "upper W": 85.9}, "percent_that_must_reflect_for_want_of_a_channel_at_the_same_wavevector_of_this_cell": {"lower NiSi": 1.0, "upper W": 30.0}, "change_in_the_resistance_on_every_other_k_point_percent": 0.3}, "PBEsol": {"specific_resistance_fOhm_m2": 6.67, "conductance_per_fOhm_m2": 0.1237, "perfect_crystal's_ballistic_conductance_per_fOhm_m2": {"lower NiSi": 0.585, "upper W": 0.896}, "percent_of_channels_reflected": {"lower NiSi": 78.9, "upper W": 86.2}, "percent_that_must_reflect_for_want_of_a_channel_at_the_same_wavevector_of_this_cell": {"lower NiSi": 1.0, "upper W": 35.0}, "change_in_the_resistance_on_every_other_k_point_percent": 0.4}, "LAK": {"specific_resistance_fOhm_m2": 7.76, "conductance_per_fOhm_m2": 0.1069, "perfect_crystal's_ballistic_conductance_per_fOhm_m2": {"lower NiSi": 0.565, "upper W": 0.705}, "percent_of_channels_reflected": {"lower NiSi": 81.1, "upper W": 84.8}, "percent_that_must_reflect_for_want_of_a_channel_at_the_same_wavevector_of_this_cell": {"lower NiSi": 5.0, "upper W": 24.0}, "change_in_the_resistance_on_every_other_k_point_percent": -1.3}, "PBEsol+SOC": {"no_result": "It ran out of memory."}}, "range_across_methods_as_percent_of_their_mean": 15.0, "what_it_adds_to_a_via_of_10_by_10_nm_in_r²SCAN_ohm": 73.2}, "adhesion": {"lower NiSi | TiN": {"work_of_adhesion_J_m2": {"r²SCAN": 2.6, "PBEsol": 3.0, "RPBE": 1.84}, "work_functions_of_the_parted_faces_in_r²SCAN_eV": {"lower half": 4.84, "upper half": 7.13}}, "TiN | upper W": {"work_of_adhesion_J_m2": {"r²SCAN": 4.81, "PBEsol": 5.75, "RPBE": 4.01}, "work_functions_of_the_parted_faces_in_r²SCAN_eV": {"lower half": 6.9, "upper half": 4.85}}}, "other_low_forms": [{"r²SCAN_energy_over_the_given_form_J_m2": 0.023, "r²SCAN_specific_resistance_fOhm_m2": 6.4, "doubts": ["Some of these results are doubtful; see the notes after them."], "notes_on_the_results": {"doubts": ["In r²SCAN: a crystal's potential in the slab strays from its bulk's by over 0.15 eV somewhere, so the slab may be too short."]}}], "with_copper_for_comparison": {"Cu(111) | 7 atomic planes of N-terminated TiN(111) | Cu(111)": {"specific_resistance_fOhm_m2": {"r²SCAN": 2.62, "PBEsol": 2.2, "LAK": 2.89}, "work_of_adhesion_J_m2": {"r²SCAN": 1.85, "PBEsol": 2.19, "RPBE": 0.94}}}, "bonds_and_charges_in_r²SCAN": {"lower NiSi | TiN": {"spacing_of_the_two_first_layers_A": 1.71, "their_ranges_of_heights_A": [0.57, 0.28], "pairs_of_the_two_materials": {"Si-N": {"shortest_A": 1.73, "within_2.18_A": {"per_nm2": 7.0, "mean_A": 1.75}}, "Si-Ti": {"shortest_A": 2.97, "within_3.07_A": {"per_nm2": 3.5, "mean_A": 3.0}}, "Ni-N": {"shortest_A": 1.83, "within_2.41_A": {"per_nm2": 7.9, "mean_A": 1.97}}, "Ni-Ti": {"shortest_A": 2.62, "within_3.3_A": {"per_nm2": 10.5, "mean_A": 3.08}}}, "atoms_at_the_interface": {"lower NiSi": {"Si": {"atoms": 8, "mean_bader_charge_e": 1.21}, "Ni": {"atoms": 8, "mean_bader_charge_e": -0.14}}, "TiN": {"N": {"atoms": 15, "mean_bader_charge_e": -1.68}}}}, "TiN | upper W": {"spacing_of_the_two_first_layers_A": 1.33, "their_ranges_of_heights_A": [0.05, 0.04], "pairs_of_the_two_materials": {"N-W": {"shortest_A": 2.09, "within_2.59_A": {"per_nm2": 39.4, "mean_A": 2.17}}, "Ti-W": {"shortest_A": 2.72, "within_3.48_A": {"per_nm2": 13.1, "mean_A": 2.74}}}, "atoms_at_the_interface": {"TiN": {"N": {"atoms": 15, "mean_bader_charge_e": -1.62}}, "upper W": {"W": {"atoms": 15, "mean_bader_charge_e": 0.82}}}}, "the leads' deeper relaxed planes": {"lower NiSi": {"Si": {"atoms": 24, "mean_bader_charge_e": 0.51}, "Ni": {"atoms": 24, "mean_bader_charge_e": -0.51}}, "upper W": {"W": {"atoms": 32, "mean_bader_charge_e": 0.01}}}, "net_bader_charge_e_per_nm2": {"lower NiSi": 7.5, "TiN": -18.3, "upper W": 10.8}}, "notes": ["In r²SCAN, PBEsol and LAK: a crystal's potential in the slab strays from its bulk's by over 0.15 eV somewhere, so the slab may be too short."], "structure": {"about": "The relaxed slab. Its first 48 atoms and its next 32 are perfect crystal, which the lower and the upper lead continue.", "cell_A": [[7.687, 0.0, 0.0], [1.9824, 14.8598, 0.0], [0.0, 0.0, 43.0]], "atoms_A": [["Si", 5.965, 3.866, 9.849], ["Si", 2.617, 7.581, 9.849], ["Si", 6.956, 11.296, 9.849], ["Si", 1.626, 0.151, 9.849], ["Si", 6.172, 0.765, 9.849], ["Si", 2.824, 4.48, 9.849], ["Si", 7.163, 8.195, 9.849], ["Si", 3.815, 11.91, 9.849], ["Ni", 2.735, 2.239, 9.849], ["Ni", 7.074, 5.954, 9.849], ["Ni", 3.726, 9.668, 9.849], ["Ni", 8.065, 13.383, 9.849], ["Ni", 5.885, 14.812, 9.849], ["Ni", 0.555, 3.668, 9.849], ["Ni", 4.894, 7.383, 9.849], ["Ni", 1.546, 11.097, 9.849], ["Si", 4.266, 1.489, 8.174], ["Si", 0.918, 5.204, 8.174], ["Si", 5.257, 8.919, 8.174], ["Si", 1.91, 12.634, 8.174], ["Si", 6.456, 13.248, 8.174], ["Si", 1.126, 2.104, 8.174], ["Si", 5.465, 5.819, 8.174], ["Si", 2.117, 9.533, 8.174], ["Ni", 6.535, 2.302, 8.174], ["Ni", 3.187, 6.017, 8.174], ["Ni", 7.526, 9.732, 8.174], ["Ni", 4.178, 13.447, 8.174], ["Ni", 0.016, 0.016, 8.174], ["Ni", 4.355, 3.731, 8.174], ["Ni", 1.007, 7.446, 8.174], ["Ni", 5.346, 11.161, 8.174], ["Si", 5.965, 3.866, 6.5], ["Si", 2.617, 7.581, 6.5], ["Si", 6.956, 11.296, 6.5], ["Si", 1.626, 0.151, 6.5], ["Si", 6.172, 0.765, 6.5], ["Si", 2.824, 4.48, 6.5], ["Si", 7.163, 8.195, 6.5], ["Si", 3.815, 11.91, 6.5], ["Ni", 2.735, 2.239, 6.5], ["Ni", 7.074, 5.954, 6.5], ["Ni", 3.726, 9.668, 6.5], ["Ni", 8.065, 13.383, 6.5], ["Ni", 5.885, 14.812, 6.5], ["Ni", 0.555, 3.668, 6.5], ["Ni", 4.894, 7.383, 6.5], ["Ni", 1.546, 11.097, 6.5], ["W", 3.148, 5.34, 33.687], ["W", 0.622, 4.411, 33.687], ["W", 5.783, 3.483, 33.687], ["W", 3.257, 2.554, 33.687], ["W", 0.731, 1.625, 33.687], ["W", 5.891, 0.696, 33.687], ["W", 5.348, 14.627, 33.687], ["W", 2.822, 13.699, 33.687], ["W", 7.983, 12.77, 33.687], ["W", 5.456, 11.841, 33.687], ["W", 2.93, 10.912, 33.687], ["W", 8.091, 9.984, 33.687], ["W", 5.565, 9.055, 33.687], ["W", 3.039, 8.126, 33.687], ["W", 8.2, 7.197, 33.687], ["W", 5.674, 6.269, 33.687], ["W", 4.465, 4.411, 35.924], ["W", 1.939, 3.483, 35.924], ["W", 7.1, 2.554, 35.924], ["W", 4.574, 1.625, 35.924], ["W", 2.048, 0.696, 35.924], ["W", 9.191, 14.627, 35.924], ["W", 6.665, 13.699, 35.924], ["W", 4.139, 12.77, 35.924], ["W", 1.613, 11.841, 35.924], ["W", 6.774, 10.912, 35.924], ["W", 4.248, 9.984, 35.924], ["W", 1.722, 9.055, 35.924], ["W", 6.883, 8.126, 35.924], ["W", 4.357, 7.197, 35.924], ["W", 1.83, 6.269, 35.924], ["W", 6.991, 5.34, 35.924], ["Si", 6.121, 3.721, 16.565], ["Si", 2.185, 7.253, 16.597], ["Si", 7.291, 11.839, 16.449], ["Si", 4.628, 14.646, 16.584], ["Si", 0.317, 0.991, 16.629], ["Si", 3.034, 4.439, 16.58], ["Si", 6.788, 8.337, 16.457], ["Si", 3.992, 11.544, 16.497], ["Ni", 2.762, 2.085, 16.417], ["Ni", 6.923, 5.982, 16.455], ["Ni", 3.206, 9.279, 16.89], ["Ni", 2.535, 13.475, 16.624], ["Ni", 7.869, 14.761, 16.372], ["Ni", 0.759, 3.677, 16.467], ["Ni", 4.626, 7.403, 16.322], ["Ni", 1.705, 11.07, 16.373], ["Si", 4.431, 1.265, 15.117], ["Si", 0.861, 5.244, 14.902], ["Si", 4.89, 9.211, 15.037], ["Si", 1.902, 12.599, 14.694], ["Si", 6.498, 13.535, 14.924], ["Si", 1.247, 2.152, 14.746], ["Si", 5.361, 5.74, 14.909], ["Si", 2.072, 9.475, 14.851], ["Ni", 6.624, 2.176, 14.998], ["Ni", 3.088, 5.995, 14.908], ["Ni", 7.488, 9.835, 14.893], ["Ni", 4.204, 13.371, 14.788], ["Ni", 0.054, -0.011, 14.573], ["Ni", 4.434, 3.589, 14.971], ["Ni", 8.487, 7.517, 14.893], ["Ni", 5.569, 11.347, 14.946], ["Si", 5.976, 3.8, 13.266], ["Si", 2.513, 7.55, 13.228], ["Si", 6.971, 11.347, 13.167], ["Si", 1.738, 0.168, 13.152], ["Si", 6.165, 0.814, 13.175], ["Si", 2.847, 4.481, 13.241], ["Si", 7.05, 8.254, 13.24], ["Si", 3.876, 11.838, 13.176], ["Ni", 2.83, 2.248, 13.144], ["Ni", 7.011, 5.972, 13.232], ["Ni", 3.65, 9.609, 13.11], ["Ni", 8.092, 13.391, 13.099], ["Ni", 5.951, 14.835, 13.125], ["Ni", 0.561, 3.687, 13.181], ["Ni", 4.831, 7.408, 13.314], ["Ni", 1.546, 11.059, 13.099], ["Si", 4.312, 1.521, 11.483], ["Si", 0.906, 5.211, 11.537], ["Si", 5.231, 8.881, 11.55], ["Si", 1.956, 12.641, 11.494], ["Si", 6.457, 13.223, 11.497], ["Si", 1.152, 2.118, 11.527], ["Si", 5.444, 5.851, 11.563], ["Si", 2.063, 9.481, 11.473], ["Ni", 6.558, 2.331, 11.497], ["Ni", 3.164, 6.02, 11.536], ["Ni", 7.485, 9.724, 11.527], ["Ni", 4.197, 13.447, 11.493], ["Ni", 0.04, 0.033, 11.546], ["Ni", 4.37, 3.758, 11.544], ["Ni", 8.64, 7.438, 11.518], ["Ni", 5.337, 11.145, 11.493], ["N", 3.591, 5.025, 18.157], ["N", 6.37, 6.098, 18.285], ["N", 1.489, 7.057, 18.181], ["N", 4.11, 8.082, 18.151], ["N", 6.812, 9.014, 18.092], ["N", 1.823, 10.083, 18.19], ["N", 4.434, 11.168, 18.154], ["N", 7.112, 12.055, 18.164], ["N", 2.139, 13.076, 18.367], ["N", 4.883, 14.09, 18.216], ["N", 5.547, 0.205, 18.248], ["N", 0.5, 1.188, 18.334], ["N", 3.226, 2.162, 18.324], ["N", 5.897, 3.2, 18.221], ["N", 0.946, 4.128, 18.346], ["Ti", 1.986, 5.463, 19.335], ["Ti", 4.69, 6.508, 19.164], ["Ti", 7.42, 7.426, 19.243], ["Ti", 2.418, 8.517, 19.27], ["Ti", 5.128, 9.43, 19.229], ["Ti", 7.824, 10.404, 19.173], ["Ti", 2.738, 11.489, 19.306], ["Ti", 5.471, 12.419, 19.281], ["Ti", 8.125, 13.51, 19.192], ["Ti", 3.148, 14.401, 19.328], ["Ti", 3.864, 0.604, 19.275], ["Ti", 6.507, 1.553, 19.292], ["Ti", 1.561, 2.564, 19.267], ["Ti", 4.249, 3.51, 19.313], ["Ti", 6.981, 4.546, 19.292], ["N", 2.616, 3.818, 20.599], ["N", 5.303, 4.811, 20.574], ["N", 8.023, 5.813, 20.57], ["N", 3.054, 6.784, 20.559], ["N", 5.736, 7.793, 20.5], ["N", 8.441, 8.772, 20.526], ["N", 3.467, 9.762, 20.538], ["N", 6.153, 10.751, 20.498], ["N", 8.818, 11.717, 20.559], ["N", 3.846, 12.736, 20.569], ["N", 6.523, 13.715, 20.561], ["N", 9.191, 14.717, 20.581], ["N", 2.227, 0.835, 20.606], ["N", 4.911, 1.845, 20.584], ["N", 7.595, 2.818, 20.601], ["Ti", 0.947, 4.153, 21.827], ["Ti", 3.656, 5.151, 21.829], ["Ti", 6.344, 6.149, 21.784], ["Ti", 1.369, 7.131, 21.807], ["Ti", 4.08, 8.109, 21.796], ["Ti", 6.774, 9.122, 21.771], ["Ti", 1.796, 10.082, 21.805], ["Ti", 4.49, 11.081, 21.793], ["Ti", 7.187, 12.055, 21.787], ["Ti", 2.181, 13.051, 21.814], ["Ti", 4.869, 14.048, 21.834], ["Ti", 5.565, 0.174, 21.818], ["Ti", 0.562, 1.179, 21.835], ["Ti", 3.252, 2.167, 21.833], ["Ti", 5.941, 3.156, 21.834], ["N", 1.57, 2.509, 23.035], ["N", 4.265, 3.502, 23.03], ["N", 6.956, 4.499, 23.024], ["N", 1.977, 5.488, 23.019], ["N", 4.686, 6.48, 23.018], ["N", 7.391, 7.476, 23.009], ["N", 2.421, 8.456, 23.018], ["N", 5.127, 9.447, 23.009], ["N", 7.827, 10.431, 23.014], ["N", 2.833, 11.42, 23.026], ["N", 5.527, 12.406, 23.016], ["N", 8.201, 13.397, 23.021], ["N", 3.195, 14.392, 23.024], ["N", 3.894, 0.526, 23.033], ["N", 6.574, 1.516, 23.027], ["Ti", 7.584, 2.859, 24.187], ["Ti", 2.587, 3.845, 24.183], ["Ti", 5.284, 4.839, 24.169], ["Ti", 7.991, 5.818, 24.172], ["Ti", 3.007, 6.812, 24.168], ["Ti", 5.728, 7.798, 24.165], ["Ti", 8.436, 8.794, 24.168], ["Ti", 3.472, 9.792, 24.174], ["Ti", 6.167, 10.786, 24.179], ["Ti", 8.857, 11.784, 24.174], ["Ti", 3.867, 12.776, 24.185], ["Ti", 6.541, 13.764, 24.183], ["Ti", 9.219, 14.756, 24.185], ["Ti", 2.227, 0.879, 24.188], ["Ti", 4.906, 1.87, 24.191], ["N", 0.524, 1.245, 25.587], ["N", 3.184, 2.23, 25.59], ["N", 5.857, 3.209, 25.587], ["N", 0.856, 4.187, 25.581], ["N", 3.557, 5.162, 25.578], ["N", 6.273, 6.14, 25.567], ["N", 1.315, 7.119, 25.568], ["N", 4.07, 8.12, 25.585], ["N", 6.831, 9.128, 25.607], ["N", 1.887, 10.143, 25.616], ["N", 4.593, 11.148, 25.612], ["N", 7.266, 12.145, 25.599], ["N", 2.241, 13.14, 25.59], ["N", 4.893, 14.127, 25.584], ["N", 5.56, 0.259, 25.585], ["W", 8.253, 7.183, 29.213], ["W", 5.746, 6.246, 29.221], ["W", 3.234, 5.315, 29.244], ["W", 0.72, 4.397, 29.247], ["W", 5.885, 3.479, 29.235], ["W", 3.349, 2.56, 29.215], ["W", 0.8, 1.637, 29.197], ["W", 5.927, 0.71, 29.183], ["W", 5.345, 14.64, 29.175], ["W", 2.779, 13.709, 29.173], ["W", 7.905, 12.777, 29.174], ["W", 5.353, 11.846, 29.185], ["W", 2.821, 10.92, 29.209], ["W", 8.001, 9.997, 29.243], ["W", 5.52, 9.066, 29.264], ["W", 3.052, 8.121, 29.241], ["W", 1.849, 6.271, 31.463], ["W", 7.014, 5.341, 31.456], ["W", 4.49, 4.404, 31.457], ["W", 1.963, 3.471, 31.459], ["W", 7.12, 2.542, 31.455], ["W", 4.586, 1.615, 31.448], ["W", 2.049, 0.691, 31.44], ["W", 9.181, 14.626, 31.435], ["W", 6.644, 13.702, 31.434], ["W", 4.111, 12.779, 31.439], ["W", 1.583, 11.856, 31.447], ["W", 6.746, 10.934, 31.453], ["W", 4.227, 10.004, 31.453], ["W", 1.713, 9.067, 31.452], ["W", 6.886, 8.131, 31.46], ["W", 4.369, 7.199, 31.468], ["W", 7.489, 2.862, 26.929], ["W", 2.481, 3.844, 26.921], ["W", 5.182, 4.828, 26.906], ["W", 7.893, 5.821, 26.895], ["W", 2.949, 6.825, 26.893], ["W", 5.727, 7.837, 26.897], ["W", 8.536, 8.835, 26.899], ["W", 3.621, 9.829, 26.913], ["W", 6.343, 10.818, 26.933], ["W", 9.005, 11.813, 26.933], ["W", 3.955, 12.808, 26.935], ["W", 6.586, 13.793, 26.933], ["W", 9.218, 14.773, 26.931], ["W", 2.183, 0.896, 26.932], ["W", 4.828, 1.877, 26.932]]}, "run_times": ["r²SCAN relaxation of a bulk crystal, in our DFT code, 3 runs (1 to 8 atoms): 4 to 35 s each on 8 vCPUs (AMD EPYC).", "r²SCAN relaxation of the bulk crystals on their common plane lattice, in our DFT code (2 atoms): 245 s on 16 vCPUs (Intel Xeon).", "search for the stack's forms with the learned potentials PET-MAD-XS and PET-MAD, 4 runs (296 atoms): 2,032 to 4,395 s each on 16 vCPUs (AMD EPYC, Intel Xeon).", "r²SCAN relaxation of the stack, in our DFT code, 8 runs (294 to 298 atoms): 52 to 107 s each on one H100.", "r²SCAN single point of a strained bulk crystal, in our DFT code, 2 runs (1 to 8 atoms): 59 to 261 s each on 16 vCPUs (AMD EPYC, Intel Xeon).", "r²SCAN single point, in our DFT code, 4 runs (184 to 296 atoms): 104 to 186 s each on one H100.", "r²SCAN relaxation of one of the parted halves, in our DFT code, 3 runs (112 to 217 atoms): 14 to 52 s each on one H100.", "r²SCAN single point, in our DFT code, 2 runs (80 to 112 atoms): 889 to 909 s each on 32 vCPUs (AMD EPYC).", "PBEsol relaxation of a bulk crystal, in our DFT code, 2 runs (1 to 8 atoms): 8 to 32 s each on 16 vCPUs (AMD EPYC).", "PBEsol single point, in our DFT code, 5 runs (80 to 296 atoms): 25 to 100 s each on one H100.", "RPBE relaxation of a bulk crystal, in our DFT code, 2 runs (1 to 8 atoms): 7 to 27 s each on 16 vCPUs (AMD EPYC).", "RPBE single point, in our DFT code, 4 runs (112 to 296 atoms): 32 to 81 s each on one H100.", "r²SCAN single point, in our DFT code, in which at least one calculation stopped for want of memory: 1,666 s on 32 vCPUs (Intel Xeon).", "PBEsol single point, in our DFT code, in which at least one calculation stopped for want of memory: 359 s on 32 vCPUs (Intel Xeon).", "RPBE single point, in our DFT code, in which at least one calculation stopped for want of memory: 1,007 s on 32 vCPUs (Intel Xeon).", "r²SCAN relaxation of one of the parted halves, in our DFT code (80 atoms): 173 s on 16 vCPUs (AMD EPYC).", "r²SCAN single point, in our DFT code, in which at least one calculation stopped for want of memory: 432 s on 16 vCPUs (AMD EPYC).", "PBEsol single point, in our DFT code, in which at least one calculation stopped for want of memory: 438 s on 16 vCPUs (Intel Xeon).", "RPBE single point, in our DFT code, in which at least one calculation stopped for want of memory: 276 s on 16 vCPUs (Intel Xeon).", "RPBE single point, in our DFT code (80 atoms): 879 s on 32 vCPUs (Intel Xeon).", "PBEsol single point of a strained bulk crystal, in our DFT code (1 atoms): 29 s on 16 vCPUs (AMD EPYC).", "RPBE single point of a strained bulk crystal, in our DFT code (1 atoms): 32 s on 16 vCPUs (AMD EPYC).", "r²SCAN transmission in our DFT code, 2 runs (472 atoms): 376 to 424 s each on one H100.", "PBEsol transmission in our DFT code (472 atoms): 335 s on one H100.", "LAK transmission in our DFT code (472 atoms): 430 s on one H100.", "transmission in our DFT code, with no result as it ran out of memory, 2 runs: 33 to 36 s each on one H100.", "PBEsol+SOC transmission in our DFT code, in which at least one calculation stopped for want of memory, 2 runs: 6 to 8 s each on 32 vCPUs (AMD EPYC, Intel Xeon)."]}